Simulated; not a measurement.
{"property": "adsorption energy", "adsorbate": "SiMe2(NMe2)2", "adsorbate_name": "bis(dimethylamino)dimethylsilane", "adsorbate_formula": "C6H18N2Si", "surface": "bare rutile SnO₂(110)", "series": ["Adsorption of SiMe2(NMe2)2 on bare oxides, changing the oxide", "Adsorption of SiMe2(NMe2)2 on the bare (110) faces of rutile oxides, changing the metal", "Adsorption of SiMe2(NMe2)2 on rutile SnO₂(110), changing how the surface is ended"], "definition": "The energy of the slab with one adsorbate, less those of the relaxed clean slab and the free adsorbate, so that a negative one means binding. It has no zero-point, thermal or spin–orbit term.", "method": "Plane-wave PAW DFT, with a dipole correction and Gaussian smearing of 0.01 eV, extrapolated to none. r²SCAN+rVV10 relaxed the slabs at a cutoff of 570 eV with the Γ point. rev-vdW-DF2, RPBE-D3, HSE06-D3 and ωB97M-V are self-consistent single points on those structures, at 510 eV (570 for ωB97M-V). D3 is the dftd3 library's, with zero damping for RPBE and Becke–Johnson damping for HSE06. The free adsorbate is in a box, at Γ, relaxed from a conformer that the learned potential OrbMol chose. The DFT code's cutoffs are the middle of a smooth edge, and its single points have its search for lower electronic states. The slab's runs have no spin, and that with the adsorbate was tested for a magnetic state.", "slab": "The slab was cut from the bulk crystal, with 4 trilayers, of which the lowest 2 are held. Its back is bare and relaxed. Its cell has 96 O and 48 Sn, and one adsorbate on one side, which is 0.78 per nm².", "search": "The learned potential PET-MAD with D3 and another learned potential proposed poses from 240 starts and 48 further moves. DFT took a few steps in 13 trials, and went on to relax 4. The search was for the whole molecule, and didn't look for its reactions, whose products may lie much lower. Starts were put in contact, so a barrier may lie between the gas and a structure here.", "known_errors": "Against 25 measured energies of small molecules on bare MgO, TiO₂ and ZnO, r²SCAN+rVV10 passed our check. It missed them by 0.12 eV on average (20% of their mean), always binding too strongly, and changes between like cases by 0.08 eV (23%). The other methods' errors in the energies were 9% in rev-vdW-DF2, 17% in RPBE-D3, 24% in HSE06-D3 and 19% in ωB97M-V. None of those adsorbates had Si, so this case counts as unchecked. In 76 adsorptions of molecules on silicon and, less often, its oxide and nitride, mostly weak ones, the mean differences from our values corrected to CCSD(T) were 8% (0.05 eV) for r²SCAN+rVV10, 10% for rev-vdW-DF2, 12% for ωB97M-V, 15% for RPBE-D3 and 17% for HSE06-D3. In 70 random cases, two searches that were at least as thorough as this one differed by over 0.05 eV in five (by up to 1.2 eV, or about 50%), and in a sixth only one of them found a minimum with the molecule whole. So a lower structure is missed in a few per cent or more. In 25 cases, 1.3 to 2 times the area moved the energy by 0.02 eV on average (1%), and 0.19 at most. In 27 cases on nine crystalline faces, a slab half as thick again moved it by 0.01 eV on average (1%) and 0.08 at most, but on rutile TiO₂(110) the thickness moved it by up to 0.3 eV (12%).", "notes": ["Binding on this face changes with the number of layers. On the bare slab, split water is bound about 0.1 eV (6%) more weakly than with five or six."], "adsorption_energy_eV": {"r²SCAN+rVV10": -2.36, "rev-vdW-DF2": -1.85, "RPBE-D3": -1.59, "HSE06-D3": -2.31, "ωB97M-V": -2.57}, "agreement": "The 5 functionals agree on the sign. They span 0.98 eV, or 42% of r²SCAN+rVV10's value.", "lower_product_from_another_start": {"about": "So in r²SCAN+rVV10 the whole adsorbate is at best metastable. The barrier to this wasn't calculated and may be high, and other products may lie lower.", "mesh": "This state may have a partly filled band, so it and the clean slab also had single points with a Γ-centred 3×3 mesh. Those move its energy in r²SCAN+rVV10 only by 0.01 eV (0% of the first value), and the first mesh's values are kept.", "binding": "It is split into C4H12NSi (bonded to the surface's O) and C2H6N (bonded to the surface's Sn). Within the adsorbate 1 Si–N bond opened.", "energy_from_the_same_zero_eV": {"r²SCAN+rVV10": -2.78, "rev-vdW-DF2": -2.37, "RPBE-D3": -2.14, "HSE06-D3": -2.81, "ωB97M-V": null}, "why_null": {"ωB97M-V": "This state may have a partly filled band, which a hybrid with full exchange at long range doesn't suit."}}, "log10_of_the_desorption_rate_per_s": {"about": "Only an estimate, which takes the binding energy for the barrier. Its prefactor of 1e16 per second is assumed, and could be off by two or three powers of ten. Each 0.1 eV of error in the energy is about another, and r²SCAN+rVV10 mostly binds too strongly, so the true rate is probably higher, and may lie outside the range. A reaction may come first.", "150 °C": {"r²SCAN+rVV10": -12, "range_over_the_functionals": [-15, -3]}, "300 °C": {"r²SCAN+rVV10": -5, "range_over_the_functionals": [-7, 2]}}, "in_r²SCAN+rVV10": {"geometry": {"about": "A bond here is a distance within 0.4 Å of the sum of two covalent radii, or 0.3 Å with H.", "binding": "2 of its N are each bonded to 1 Sn of the surface.", "bonds_to_the_surface": {"adsorbate N (which had bonds to 2 C and 1 Si) to surface Sn (which had bonds to 5 O)": {"ang": [2.43, 2.44], "bond_index_ICOBI": [0.37, 0.36]}}, "height_of_its_lowest_N_over_the_outermost_O_ang": 1.14, "its_most_changed_bonds_free_and_adsorbed_ang": {"Si–N": [[1.724, 1.839], [1.724, 1.838]], "C–N": [[1.445, 1.498], [1.445, 1.497], [1.448, 1.496], [1.448, 1.495]], "Si–C": [[1.871, 1.848], [1.871, 1.872]]}, "largest_move_in_the_slab_but_for_H_ang": {"Sn": 0.25}, "shortest_distance_to_its_periodic_images_ang": 5.28}, "parts_of_the_energy_eV": {"straining_the_slab": 0.84, "straining_the_adsorbate": 1.12, "between_its_periodic_images_without_the_slab": 0.0, "joining_the_two_in_those_shapes": -4.32}, "rVV10's_term_within_the_whole_eV": -0.87, "bader_charges_e": {"net_on_the_adsorbate's_atoms": 0.3, "at_its_closest_bonds_before_and_after": {"adsorbate N (which had bonds to 2 C and 1 Si)": [-1.53, -1.45], "surface Sn (which had bonds to 5 O)": [2.53, 2.53]}}, "dipole_of_the_free_adsorbate_debye": 0.06, "shift_of_the_vacuum_level_on_adsorption_eV": -1.75, "other_relaxed_structures": [{"binding": "Its N is near enough to the surface's Sn for a long or partial bond.", "closest_bonds": ["adsorbate N (which had bonds to 2 C and 1 Si) to surface Sn (which had bonds to 5 O), 2.56 Å"], "energy_from_the_same_zero_eV": -1.8}], "structure": {"about": "In Å, from the slab's nearest atom, with z along the outward normal.", "cell_ang": [[11.709, 0.0, 0.0], [4.018, 10.997, 0.0], [0.0, 0.0, 34.0]], "adsorbate": ["Si -0.24 3.18 2.01", "C -0.70 3.86 3.69", "H -1.24 3.09 4.24", "H 0.22 4.06 4.25", "H -1.31 4.77 3.70", "C 0.77 1.68 2.40", "H 1.79 1.95 2.65", "H 0.79 0.91 1.63", "H 0.31 1.23 3.29", "C 0.23 5.83 1.66", "N 0.71 4.50 1.16", "C 2.13 4.40 1.63", "H 0.80 6.62 1.18", "H -0.81 5.99 1.44", "H 0.41 5.90 2.74", "H 2.68 5.26 1.26", "H 2.58 3.48 1.28", "H 2.16 4.44 2.73", "C -2.18 1.36 1.66", "N -1.82 2.73 1.18", "C -2.90 3.62 1.68", "H -1.46 0.63 1.32", "H -3.17 1.10 1.28", "H -2.24 1.36 2.75", "H -2.72 4.66 1.44", "H -3.02 3.50 2.76", "H -3.84 3.34 1.21"], "nearest_atoms_of_the_slab": ["O 0.00 0.00 0.00", "O 2.60 1.86 0.01", "O -3.96 5.68 0.01", "O -1.36 7.51 0.01", "O 1.29 6.58 -1.17", "O -4.00 2.89 -1.16", "Sn 0.68 4.60 -1.26", "Sn -1.93 2.78 -1.26", "O -2.56 0.81 -1.27", "O 2.75 4.52 -1.29", "Sn 3.93 2.79 -1.15", "Sn 1.30 0.94 -1.20", "O 1.36 9.22 0.05", "O -1.37 4.75 -1.13", "O 5.21 3.72 0.06", "Sn -1.34 -0.90 -1.16", "Sn 0.06 8.30 -1.14", "Sn -5.19 4.64 -1.14", "O 0.11 2.64 -1.25", "Sn 3.28 6.46 -1.55", "Sn -4.57 0.97 -1.54", "Sn -2.57 6.47 -1.19", "O 2.50 -0.78 -1.21", "O 5.31 6.35 -1.28", "O -5.15 -0.97 -1.28"]}}, "orbital_levels_from_the_vacuum_eV": {"about": "A thin slab's edges differ from a thick crystal's, and may be those of either face. An empty level within 1.2 eV of the vacuum is left out.", "r²SCAN+rVV10": {"clean_slab_over_the_whole_zone": {"highest_filled": -7.83, "lowest_empty": -6.4}, "free_adsorbate": {"highest_filled": -4.92}, "with_the_adsorbate_on_the_mesh": {"highest_filled": -6.11, "lowest_empty": -4.61, "shares_of_those_on_the_adsorbate": [0.0, 0.01]}}, "HSE06": {"clean_slab_over_the_whole_zone": {"highest_filled": -8.64, "lowest_empty": -6.22}, "free_adsorbate": {"highest_filled": -5.62}, "with_the_adsorbate_on_the_mesh": {"highest_filled": -6.93, "lowest_empty": -4.42, "shares_of_those_on_the_adsorbate": [0.0, 0.01]}}}, "runs_below": "They are those on the slab with its adsorbate, and any that ran out of memory. The references' had like inputs, and are left out with their warnings. The first steps were stopped after six on purpose, which the DFT code can call a failure.", "run_times": ["relaxations with a learned potential, and not DFT (171 atoms): 56 s on one shared H100.", "search for poses with the learned potential PET-MAD-S 1.6.0 and D3 (171 atoms): 1,632 s on 16 vCPUs (AMD EPYC).", "r²SCAN+rVV10 first steps from several poses in the DFT code, 4 runs (171 atoms): 372 to 1,569 s each on 8 vCPUs (AMD EPYC, Intel Xeon).", "r²SCAN+rVV10 relaxation, 3 runs (171 atoms): 237 to 423 s each on 8 vCPUs (AMD EPYC).", "run in the DFT code that needed more memory, 5 runs: 98 to 963 s each on 8 vCPUs (AMD EPYC, Intel Xeon).", "r²SCAN+rVV10 single point, 4 runs (171 atoms): 97 to 826 s each on 16 vCPUs (AMD EPYC, Intel Xeon).", "rev-vdW-DF2 and RPBE single points, 2 runs (171 atoms): 77 to 79 s each on 8 vCPUs (AMD EPYC).", "HSE06 single point, 2 runs (171 atoms): 714 to 1,436 s each on 8 vCPUs (AMD EPYC, Intel Xeon).", "ωB97M-V single point, 2 runs (171 atoms): 1,005 to 1,633 s each on 16 vCPUs (AMD EPYC)."]}